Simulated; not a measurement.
{"formula": "Sb2Se", "space_group": "P1", "property": "refractive index and optical absorption", "method": {"name": "r²SCAN+rVV10 by independent particles, moved to HSE06's gap, without excitons, local fields, phonons or spin–orbit coupling", "program": "dft", "known_error": "In our tests on 54 crystals with direct gaps over 1.2 eV, it missed the refractive index measured below the gap by 3% on average, while Abbe numbers were about a quarter too high, and absorption near the edge was often only half the measured."}, "notes": ["Local fields would lower the index and the absorption most for light polarised perpendicular to its layers. In our tests on four layered semiconductors, that index less the one within the layers was 0.2 to 0.6 too high, so a large birefringence may be half the real one, and a small one many times too small or of the wrong sign. If p, d or f levels of Sb form a band edge, spin–orbit coupling mixes them, which can brighten a weak or forbidden transition, though not one that parity forbids.", "Coordinates of k are in the reciprocal axes of the conventional cell.", "The remaining notes are on the crystal's structure and ground state.", "Without spin–orbit coupling, a narrow gap in r²SCAN+rVV10 of a compound of Sb, Te, Hg or Tl can be too wide as well as too narrow."], "caution": "Some of these results are doubtful; see the notes after them.", "values": {"refractive_index_at_long_wavelengths": 4.3, "electronic_permittivity": 18.5, "refractive_index_at_589_nm": 4.3, "refractive_index_at_589_nm_by_polarisation": {"at 43° from b": 3.07, "at 21° from a": 4.51, "at 14° from c": 5.15}, "birefringence_at_long_wavelengths": 1.34, "birefringence_at_589_nm": 2.075, "abbe_number": null, "onset_of_direct_absorption_at_1_per_μm_eV": 0.96, "onset_above_band_gap_eV": 0.25, "onset_of_direct_absorption_at_10_per_μm_eV": 1.06, "direct_absorption_at_589_nm_per_μm": 30, "efficiency_of_an_ideal_solar_cell_0.5_μm_thick_by_direct_absorption_percent": 20.0}, "structure": {"cell": {"a": 4.593, "b": 6.267, "c": 7.783, "alpha": 66.85, "beta": 88.97, "gamma": 68.53}, "sites": [["Sb", "1a", 0, 0, 0], ["Sb", "1a", 0.0513, 0.8876, 0.5707], ["Sb", "1a", 0.3702, 0.0735, 0.2515], ["Sb", "1a", 0.8495, 0.5962, 0.278], ["Se", "1a", 0.2242, 0.4416, 0.5849], ["Se", "1a", 0.4572, 0.7296, 0.8675]], "relaxed_in": "r²SCAN+rVV10", "starting_structure": "a calculated one from the Alexandria database"}, "ground_state": {"method": "r²SCAN+rVV10", "program": "dft", "energy_above_hull_meV_per_atom": 98, "magnetic_order": "none"}, "notes_on_the_results": {"notes": ["Every transition is moved up by 0.18 eV, which makes the least direct gap 0.90 eV, as in HSE06. The band gap in HSE06 is 0.71 eV, and without phonons nothing is absorbed between the two.", "The transition across r²SCAN+rVV10's least direct gap, at the zone-boundary point k = (0.5, 0, 0), is weak: its Kane energy 2|p|²/m is 0.60 eV, as a mean over polarisations. The first transition at that point whose mean Kane energy is 1 eV or more lies 0.21 eV higher.", "The polarisations' onsets lie close together: their spread, from where one reaches 1 per μm to where all do, is 0.08 eV.", "Up to 8 eV, the mean ε₂, smoothed by 0.1 eV, has peaks of 22 at 1.2 eV and 19 at 3.2 eV.", "Light of 589 nm lies above the direct gap, so the index there is the real part of a complex one, which we haven't tested and which can change fast with the wavelength. The mean index rises by 0.0294 from 656 to 486 nm, for an Abbe number of 112.2, which doesn't count, since the crystal absorbs at or near those wavelengths.", "Sunlight (AM1.5G) offers 60.3 mA/cm² above the band gap of 0.71 eV, of which a film 500 nm thick on a mirror, with no reflection at its front, absorbs 51.0 by direct transitions. With only the radiative loss of a perfect absorber with that gap, a film's efficiency would be 20.0%.", "Spin–orbit coupling, which is left out, narrows the least direct gap by 0.08 eV, and may move the onsets by as much.", "The onsets share the error of HSE06's gap. In our tests on 27 semiconductors to which it gave under 1 eV, HSE06 missed the measured gap by 0.2 eV on average.", "The remaining notes are on the crystal's structure and ground state.", "Another structure of this formula, one built by analogy with a form of Sb₂Te, in space group P-3m1, lies 76 meV per atom below the crystal."]}, "run_times": {"this_property": ["HSE06 single point with band energies (6 atoms, 90 k-points, bands at 9 k-points): 66 s on 16 vCPUs (Intel Xeon).", "r²SCAN+rVV10 single point with independent-particle optics (6 atoms, 192 k-points, 80 bands, k·p interpolation between the k-points): 53 s on 16 vCPUs (Intel Xeon).", "r²SCAN+rVV10 single point with independent-particle optics (6 atoms, 192 k-points, 1 k-point for the optics, 11 empty bands): 26 s on 16 vCPUs (Intel Xeon).", "Together these used 39 vCPU-minutes."]}}